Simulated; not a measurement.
{"formula": "C14H42CdN4O16", "space_group": "C2", "property": "relaxed structure and formation energy", "method": {"name": "r²SCAN+rVV10", "program": "dft", "known_error": "On molecular and organic crystals with hydrogen in our tests, none with a Hubbard U, it put 14 formation energies 0.1 eV per atom below their measured enthalpies, and made volumes 5% too small, on average. Its competing phases and elements may have used one too. Put on one zero, their energies agreed within 0.13 meV per atom in nine of ten, but about one magnetic run in fifty ended in another state."}, "notes": ["The hull is built from a list of measured and predicted phases of these elements, in the same method. Most of those were relaxed by a learned potential and then loosely by DFT, which in a few left the potential's cell as it was.", "The formation energy leaves out zero-point energy, which matters with so much hydrogen, and in our tests those of compounds rich in N–H bonds lay 0.06 to 0.19 eV per atom below their measured enthalpies.", "An organic compound can lie far above the hull and still keep, since its bonds change only over high barriers.", "The groups are judged by their atoms' distances, and leave out bonds to metals.", "A label such as N1 counts that element's sites, in the structure's order.", "The formation energy is relative to N₂ molecules, H₂ molecules, hcp Cd, graphite and O₂ molecules.", "Our list of phases has no other structure of this formula, so none was compared.", "The gap in r²SCAN+rVV10 is typically 20 to 30% too narrow, by our tests."], "structure": {"cell": {"a": 14.964, "b": 10.366, "c": 7.905, "beta": 97.14}, "sites": [["N", "4c", 0.0062, 0.0058, 0.2784], ["N", "4c", 0.2186, 0.1218, 0.7885], ["H", "4c", 0.0048, 0.2443, 0.1366], ["H", "4c", 0.0078, 0.93, 0.6471], ["H", "4c", 0.0459, 0.2564, 0.3551], ["H", "4c", 0.0622, 0.319, 0.7208], ["H", "4c", 0.0651, 0.6496, 0.8102], ["H", "4c", 0.0707, 0.0342, 0.3142], ["H", "4c", 0.0804, 0.1105, 0.5781], ["H", "4c", 0.0625, 0.5353, 0.3059], ["H", "4c", 0.0963, 0.5374, 0.6965], ["H", "4c", 0.0792, 0.5011, 0.046], ["H", "4c", 0.0858, 0.7352, 0.5846], ["H", "4c", 0.1207, 0.802, 0.4294], ["H", "4c", 0.1541, 0.2889, 0.1315], ["H", "4c", 0.1777, 0.4365, 0.5112], ["H", "4c", 0.2039, 0.3684, 0.9673], ["H", "4c", 0.2225, 0.1438, 0.6627], ["H", "4c", 0.2194, 0.603, 0.966], ["H", "4c", 0.2621, 0.2361, 0.4169], ["H", "4c", 0.2404, 0.3857, 0.6761], ["H", "4c", 0.2422, 0.0924, 0.3963], ["H", "4c", 0.2578, 0.3705, 0.1795], ["Cd", "2a", 0, 0.9348, 0], ["C", "4c", 0.0147, 0.2411, 0.7348], ["C", "4c", 0.0574, 0.1112, 0.704], ["C", "4c", 0.1391, 0.0935, 0.8377], ["C", "4c", 0.1427, 0.4963, 0.1321], ["C", "4c", 0.1453, 0.7383, 0.096], ["C", "4c", 0.1924, 0.3731, 0.1008], ["C", "4c", 0.1999, 0.6151, 0.0938], ["O", "4c", 0.047, 0.5974, 0.7064], ["O", "4c", 0.0891, 0.7575, 0.9648], ["O", "4c", 0.1147, 0.8139, 0.55], ["O", "4c", 0.1235, 0.5003, 0.304], ["O", "4c", 0.1297, 0.0604, 0.9856], ["O", "4c", 0.1554, 0.8119, 0.2225], ["O", "4c", 0.195, 0.4495, 0.6334], ["O", "4c", 0.2155, 0.1729, 0.4318]], "relaxed_in": "r²SCAN+rVV10", "before_relaxation": {"source": "a measured one from the Crystallography Open Database", "space_group": "C2", "cell": {"a": 15.257, "b": 10.489, "c": 8.092, "beta": 96.81}, "sites": [["N", "4c", 0.0077, 0, 0.2696], ["N", "4c", 0.2141, 0.117, 0.7856], ["H", "4c", 0.003, 0.2364, 0.1515], ["H", "4c", 0.0043, 0.9432, 0.662], ["H", "4c", 0.036, 0.2474, 0.3462], ["H", "4c", 0.0594, 0.3001, 0.726], ["H", "4c", 0.06, 0.6402, 0.815], ["H", "4c", 0.0632, 0.0328, 0.302], ["H", "4c", 0.0736, 0.0989, 0.5931], ["H", "4c", 0.0778, 0.5352, 0.296], ["H", "4c", 0.0846, 0.5618, 0.718], ["H", "4c", 0.0918, 0.5016, 0.0521], ["H", "4c", 0.0972, 0.7582, 0.588], ["H", "4c", 0.132, 0.8052, 0.477], ["H", "4c", 0.1564, 0.3023, 0.1216], ["H", "4c", 0.1758, 0.4522, 0.535], ["H", "4c", 0.2112, 0.3728, 0.9915], ["H", "4c", 0.2158, 0.1347, 0.689], ["H", "4c", 0.2203, 0.6095, 0.9855], ["H", "4c", 0.227, 0.2192, 0.397], ["H", "4c", 0.2297, 0.3932, 0.664], ["H", "4c", 0.2326, 0.0972, 0.397], ["H", "4c", 0.2485, 0.3693, 0.1848], ["Cd", "2a", 0, 0.9282, 0], ["C", "4c", 0.0154, 0.2334, 0.7366], ["C", "4c", 0.0557, 0.103, 0.7079], ["C", "4c", 0.1368, 0.0865, 0.8364], ["C", "4c", 0.1469, 0.4983, 0.1323], ["C", "4c", 0.1516, 0.738, 0.1154], ["C", "4c", 0.195, 0.3747, 0.1051], ["C", "4c", 0.2045, 0.6152, 0.1017], ["O", "4c", 0.0462, 0.6031, 0.7237], ["O", "4c", 0.0913, 0.7559, 0.9959], ["O", "4c", 0.1151, 0.8192, 0.5571], ["O", "4c", 0.123, 0.501, 0.2983], ["O", "4c", 0.1287, 0.0535, 0.9807], ["O", "4c", 0.1678, 0.8095, 0.2385], ["O", "4c", 0.1873, 0.4545, 0.6295], ["O", "4c", 0.2023, 0.1587, 0.4259]]}}, "values": {"formation_energy_eV_per_atom": -0.659, "energy_above_hull_meV_per_atom": 79, "cohesive_energy_eV_per_atom": 4.19, "band_gap_eV": 5.05, "gap_is_direct": false, "least_direct_gap_eV": 5.19, "density_g_per_cm3": 1.73, "volume_Å3_per_atom": 7.9, "magnetic_order": "none", "covalent_groups_of_non_metals_per_formula_unit": {"C7H13N2O4": 2, "H2O": 8}, "dimensions_of_bonding": 2, "is_polar": true, "nearest_neighbours_Å": {"H–O": 0.97, "N–H": 1.02, "H–C": 1.09, "C–O": 1.24, "Cd–O": 2.31}, "neighbours": {"N1": "2 H at 1.02 Å (109° apart), 1 C at 1.47 Å and 1 Cd at 2.31 Å (C–N–Cd 112°)", "N2": "1 H at 1.03 Å and 2 C at 1.33 and 1.44 Å (C–N–C 121°)", "H1, H3, H4, H7, H10, H13, H15, H17 and H21": "1 C at 1.09 to 1.10 Å", "H2": "1 N at 1.02 Å, facing 1 O at 2.21 Å (N–H···O 146°)", "H5": "1 O at 0.99 Å, facing 1 O at 1.66 Å (O–H···O 171°)", "H6": "1 N at 1.02 Å, facing 1 O at 2.67 Å (N–H···O 163°)", "H8, H9, H11, H12, H14, H19 and H20": "1 O at 0.98 Å, facing 1 O at 1.75 to 1.86 Å (O–H···O 149 to 176°)", "H16": "1 N at 1.03 Å, facing 1 O at 1.84 Å (N–H···O 173°)", "H18": "1 O at 0.97 Å, facing 1 O at 2.00 Å (O–H···O 156°)", "Cd": "4 O (2 at 2.31 and 2 at 2.35 Å) and 2 N at 2.31 Å", "C1 and C6": "3 H at 1.09 Å and 1 C at 1.51 to 1.52 Å", "C2 and C7": "1 H at 1.09 Å, 1 N at 1.44 to 1.47 Å and 2 C at 1.52 to 1.55 Å", "C3": "1 O at 1.24 Å, 1 N at 1.33 Å (O–C–N 123°) and 1 C at 1.52 Å", "C4": "1 H at 1.10 Å, 1 O at 1.42 Å and 2 C at 1.51 and 1.55 Å", "C5": "2 O at 1.25 and 1.27 Å (124° apart) and 1 C at 1.52 Å", "O1, O3, O7 and O8": "2 H at 0.97 to 0.99 Å (102 to 110° apart)", "O2 and O5": "1 C at 1.24 to 1.27 Å and 1 Cd at 2.31 to 2.35 Å (C–O–Cd 111 to 113°)", "O4": "1 H at 0.98 Å and 1 C at 1.42 Å", "O6": "1 C at 1.25 Å"}, "lowest_mixture_of_other_formulas": [{"formula": "H2O", "space_group": "R-3", "share_of_atoms": 0.39, "formation_energy_eV_per_atom": -1.067, "structure_is_from": "the Materials Project"}, {"formula": "NH3·H2O", "space_group": "Pbca", "share_of_atoms": 0.364, "formation_energy_eV_per_atom": -0.675}, {"formula": "C", "share_of_atoms": 0.182}, {"formula": "Cd(OH)2", "space_group": "Cm", "share_of_atoms": 0.065, "formation_energy_eV_per_atom": -1.19, "structure_is_from": "the Materials Project"}], "energy_above_that_mixture_meV_per_atom": 79}, "measured": ["The calculation began from the structure of COD 4503173 (Lee et al., Crystal Growth & Design, 2008, doi:10.1021/cg700724h)."], "notes_on_the_results": {"notes": ["DFT reaches this structure both by itself and after a learned potential has taken the relaxation's first steps. No distortion of lower symmetry was looked for, except any that an order of spins or orbitals brings, so the crystal may be unstable against one.", "Its volume ends 5% smaller than in the measured structure from which it began. The calculation leaves out thermal and zero-point expansion.", "The strongest bonds, judged by their lengths, form layers and separate H₂O groups, and the shortest contact between those is H–O at 1.66 Å. Between atoms other than H it is O–O at 2.65 Å.", "No moments survive from a start with parallel spins.", "The band gap is indirect, from the zone-boundary point k = (1, 0, 0) to Γ. The least direct gap lies at a point near k = (0.19, 0, −0.04). Here k is in the reciprocal axes of the conventional cell."]}, "run_times": {"relaxation_and_ground_state": ["The learned potential PET-MAD, first guess at the structure, which DFT may not use (77 atoms): 65 s on 4 vCPUs (AMD EPYC).", "r²SCAN+rVV10 single point, 2 runs (77 atoms, 18 k-points, spin-polarised): 25 to 29 s each on 16 vCPUs (AMD EPYC).", "r²SCAN+rVV10 relaxation, 4 runs (77 atoms): from 27 s (12 k-points, 5 steps) to 54 s (18 k-points, 12 steps) on 16 vCPUs (AMD EPYC), summing to 3.1 min.", "r²SCAN+rVV10 single point with band energies, 3 runs (77 atoms, 18 k-points): from 22 s (bands at 15 k-points) to 72 s (bands at 58 k-points) on 16 vCPUs (AMD EPYC), summing to 2.1 min.", "Together these used 1.7 vCPU-hours."]}}